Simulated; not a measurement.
{"material": "ZrO2 with Ti on 6.25% of the cation sites, stress-free", "wanted": "its permittivity, stiffness and piezoelectric constants", "series": ["Fluorite oxides with 2 Ti on cation sites, in a cell of 32 formula units, stress-free: the host changes", "ZrO2 with 2 X on cation sites, in a cell of 32 formula units, stress-free: the element X changes", "ZrO2 with n Ti on cation sites, in a cell of 32 formula units, stress-free: the number n changes"], "method": "Plane-wave PAW DFT in our DFT code, at 0 K, in a neutral periodic cell of 32 formula units, Zr30Ti2O64, with a smooth cutoff centred at 570 eV (510 in HSE06). Structures were searched with the learned potential PET-MAD, and relaxed on the forces of r²SCAN+rVV10. The cations are in one fixed quasi-random arrangement. The search for the tetragonal phase leans against forms in which Hf and Zr lose their eighth bond, so such a form can lie lower. The cell's edges are relaxed and its angles held, but for the monoclinic one. Values in r²SCAN, PBEsol, LDA and HSE06 are each relaxed again in that functional, on its own lattice. Gaps are between the last filled and the first empty level on four k-points that include Γ, after a search for lower electronic states. Optical permittivities and Born charges are by perturbation theory, on k-points that our DFT code refines. The ions' harmonic response, the stiffness and the Berry phases are by finite differences on the k-point (¼, ¼, ¼), and in HSE06 on those four points.", "definitions": "Permittivities are relative and at fixed strain, stiffnesses are at fixed field, and piezoelectric constants are the proper ones. All are those of one domain, with no part from moving walls, hopping defects or a change of phase. Axes 1, 2 and 3 are x, y and z, which lie along or near each cell's a, b and c. In the polar phase a is the long axis, and c points along the polarisation as counted from the fluorite structure. The tetragonal phase has a cell like the fluorite's, and its fourfold axis is that of its largest shift, which is usually a. d33f is along c, with the plane across it clamped. A mean is a third of the trace. The effective polar frequency is that at which one vibration with all the Born charges' strength would give the ions' part of the permittivity. The shifts are means along axis 3, for a field or a strain along it, and linearity is tested only there. Coordinations are Hoppe's effective ones.", "known_errors": ["Mean errors of r²SCAN+rVV10 against measurements at room temperature, with marks that were set beforehand: monoclinic and polar fluorites' static permittivity, 17% on 4 values (mark 25%); bulk yttria-stabilised zirconia's static permittivity, 21% on 4 values (mark 20%) and 44% on 1 change with doping, which misses; doped tetragonal and cubic films' static permittivity, 41% on 6 values (mark 25%), which misses; yttria-stabilised zirconia's optical permittivity, 9% on 1 value (mark 10%).", "For HfO2 and its alloys alone, the sizes were off by these amounts: static permittivity −31 to +145% (8 values).", "For ZrO2 and its alloys alone, the sizes were off by these amounts: static permittivity −11 to +27% (6 values); optical permittivity +9% (1 value).", "Laboratories differ by up to about half on these permittivities. Stiffnesses, piezoelectric constants, strained films and uncompensated vacancies weren't checked against measurements.", "Against denser k-meshes, in one or two doped cells, the semilocal permittivities, stiffnesses and e33 moved by 0.2% at most, and the shears' e by under 2%, but the one k-point splits tetragonal HfO2's two equal principal values by up to 6%.", "In 16 polar cells VASP, along our DFT code's patterns of shifts, differed on average by 2.9% in the ions' part of ε33, 3.7% in e33 and 0.6% in C33.", "In 3 doped hafnias, the standard deviation between two or three quasi-random arrangements was 0 to 2% in the monoclinic phase's mean static permittivity, 1 to 5% in the polar one's, 18 to 39% in the tetragonal one's and 7 to 43% in e33.", "In 5 doped zirconias, the standard deviation between two or three quasi-random arrangements was 0 to 1% in the monoclinic phase's mean static permittivity, 1 to 10% in the polar one's, 2 to 7% in the tetragonal one's and 3 to 32% in e33."], "doubts": ["Some of these results are doubtful; see the notes after them."], "phases": {"polar orthorhombic (Pca2₁)": {"mean_static_permittivity": {"r²SCAN+rVV10": 27.7, "r²SCAN": 28.4, "PBEsol": 29.0, "LDA": 26.5, "HSE06": 27.0}, "static_permittivity_11_22_33": {"r²SCAN+rVV10": [22.9, 29.9, 30.3], "r²SCAN": [23.1, 30.6, 31.5], "PBEsol": [24.4, 32.1, 30.7], "LDA": [22.7, 29.3, 27.5], "HSE06": [22.1, 28.9, 29.9]}, "mean_optical_permittivity": {"r²SCAN+rVV10": 5.17, "r²SCAN": 5.13, "PBEsol": 5.65, "LDA": 5.64, "HSE06": 4.75}, "e33_C_per_m2": {"r²SCAN+rVV10": -2.12, "r²SCAN": -1.96, "PBEsol": -1.93, "LDA": -1.92, "HSE06": -1.69}, "e31_C_per_m2": {"r²SCAN+rVV10": -2.8, "r²SCAN": -3.15, "PBEsol": -2.52, "LDA": -1.68, "HSE06": -2.92}, "e32_C_per_m2": {"r²SCAN+rVV10": -2.52, "r²SCAN": -2.52, "PBEsol": -2.32, "LDA": -1.98, "HSE06": -2.18}, "e15_C_per_m2": {"r²SCAN+rVV10": -0.47, "r²SCAN": -0.53, "PBEsol": -0.46, "LDA": -0.3, "HSE06": -0.51}, "e24_C_per_m2": {"r²SCAN+rVV10": 0.67, "r²SCAN": 0.66, "PBEsol": 0.73, "LDA": 0.81, "HSE06": 0.63}, "d33_pm_per_V": {"r²SCAN+rVV10": -3.3, "r²SCAN": -2.6, "PBEsol": -3.0, "LDA": -3.5, "HSE06": -2.0}, "d31_pm_per_V": {"r²SCAN+rVV10": -6.8, "r²SCAN": -9.8, "PBEsol": -5.9, "LDA": -2.1, "HSE06": -9.0}, "d32_pm_per_V": {"r²SCAN+rVV10": -3.8, "r²SCAN": -3.7, "PBEsol": -3.6, "LDA": -3.1, "HSE06": -2.8}, "d15_pm_per_V": {"r²SCAN+rVV10": -6.2, "r²SCAN": -8.0, "PBEsol": -6.3, "LDA": -3.5, "HSE06": -7.8}, "d24_pm_per_V": {"r²SCAN+rVV10": 7.7, "r²SCAN": 7.8, "PBEsol": 9.1, "LDA": 9.6, "HSE06": 7.4}, "d33f_pm_per_V": {"r²SCAN+rVV10": -5.95, "r²SCAN": -5.51, "PBEsol": -5.55, "LDA": -5.22, "HSE06": -4.47}, "C11_C22_C33_GPa": {"r²SCAN+rVV10": [318, 369, 362], "r²SCAN": [279, 364, 364], "PBEsol": [318, 359, 352], "LDA": [382, 386, 369], "HSE06": [284, 384, 383]}, "C23_C13_C12_GPa": {"r²SCAN+rVV10": [110, 79, 112], "r²SCAN": [109, 67, 95], "PBEsol": [112, 86, 118], "LDA": [127, 116, 153], "HSE06": [119, 71, 101]}, "C44_C55_C66_GPa": {"r²SCAN+rVV10": [84, 78, 120], "r²SCAN": [80, 68, 112], "PBEsol": [78, 74, 115], "LDA": [84, 88, 128], "HSE06": [84, 67, 111]}, "Hill_bulk_and_shear_moduli_GPa": {"r²SCAN+rVV10": [183, 104], "r²SCAN": [170, 98], "PBEsol": [184, 99], "LDA": [214, 107], "HSE06": [178, 100]}, "gap_eV": {"r²SCAN+rVV10": 3.42, "r²SCAN": 3.43, "PBEsol": 3.03, "LDA": 3.05, "HSE06": 4.8}, "lattice_constants_A": {"r²SCAN+rVV10": [5.264, 5.04, 5.068], "r²SCAN": [5.288, 5.053, 5.084], "PBEsol": [5.249, 5.03, 5.056], "LDA": [5.201, 4.995, 5.015], "HSE06": [5.276, 5.038, 5.071]}, "what_explains_them_in_r²SCAN+rVV10": {"volume_per_cation_site_A3": 33.62, "density_g_per_cm3": 5.953, "by_element": {"Ti": {"coordination": 5.7, "bond_A": 2.005, "bader_charge_e": 2.35, "mean_born_charge_e": 5.3, "shift_against_O_pm_per_MV_per_cm": 1.49, "shift_against_O_pm_per_percent_of_strain": -2.52}, "Zr": {"coordination": 6.7, "bond_A": 2.143, "bader_charge_e": 2.69, "mean_born_charge_e": 5.4, "shift_against_O_pm_per_MV_per_cm": 0.98, "shift_against_O_pm_per_percent_of_strain": -1.34}, "O": {"coordination": 3.4, "bond_A": 2.132, "bader_charge_e": -1.33, "mean_born_charge_e": -2.69}}, "largest_shear_stress_that_the_held_shape_leaves_GPa": 0.4, "anions'_mean_polar_shift_A": 0.28, "effective_polar_frequency_per_cm": 294, "ions'_part_of_the_permittivity_33": {"linear": 25.2, "between fields of ±1 MV/cm": 25.2}, "with_the_ions_clamped": {"e33_C_per_m2": 0.67, "C33_GPa": 426}, "ions'_part_of_e33_C_per_m2": {"linear": -2.79, "between strains of ±0.5%": -2.79}}}, "tetragonal (P4₂/nmc)": {"mean_static_permittivity": {"r²SCAN+rVV10": 50.9, "r²SCAN": 54.9, "PBEsol": 55.2, "LDA": 42.8, "HSE06": 52.4}, "static_permittivity's_principal_values": {"r²SCAN+rVV10": [19.0, 63.1, 70.5], "r²SCAN": [18.7, 70.9, 75.3], "PBEsol": [20.4, 68.1, 77.0], "LDA": [21.9, 49.6, 57.0], "HSE06": [19.0, 65.4, 72.9]}, "mean_optical_permittivity": {"r²SCAN+rVV10": 5.16, "r²SCAN": 5.13, "PBEsol": 5.65, "LDA": 5.68, "HSE06": 4.77}, "gap_eV": {"r²SCAN+rVV10": 3.82, "r²SCAN": 3.85, "PBEsol": 3.4, "LDA": 3.37, "HSE06": 5.22}, "lattice_constants_A": {"r²SCAN+rVV10": [5.205, 5.071, 5.072], "r²SCAN": [5.236, 5.083, 5.082], "PBEsol": [5.182, 5.058, 5.061], "LDA": [5.104, 5.02, 5.027], "HSE06": [5.216, 5.068, 5.066]}, "share_of_Hf_and_Zr_with_eight_bonds_of_those_that_vacancies_allow": {"r²SCAN+rVV10": 1.0, "r²SCAN": 0.93, "PBEsol": 1.0, "LDA": 1.0, "HSE06": 0.93}, "no_value": {"r²SCAN+rVV10": "It's unstable against some strain, so nothing that rests on its stiffness is given."}, "what_explains_them_in_r²SCAN+rVV10": {"volume_per_cation_site_A3": 33.47, "density_g_per_cm3": 5.979, "by_element": {"Ti": {"coordination": 4.2, "bond_A": 1.89, "bader_charge_e": 2.33, "mean_born_charge_e": 5.11, "shift_against_O_pm_per_MV_per_cm": 2.64}, "Zr": {"coordination": 6.6, "bond_A": 2.148, "bader_charge_e": 2.7, "mean_born_charge_e": 5.46, "shift_against_O_pm_per_MV_per_cm": 2.49}, "O": {"coordination": 3.1, "bond_A": 2.127, "bader_charge_e": -1.34, "mean_born_charge_e": -2.72}}, "largest_shear_stress_that_the_held_shape_leaves_GPa": 0.6, "anions'_mean_tetragonal_shift_along_a_b_c_A": [0.28, 0.0, 0.05], "effective_polar_frequency_per_cm": 207, "ions'_part_of_the_permittivity_33": {"linear": 62.0, "between fields of ±1 MV/cm": 61.7}}}, "monoclinic (P2₁/c)": {"mean_static_permittivity": {"r²SCAN+rVV10": 21.1, "r²SCAN": 21.4, "PBEsol": 21.8, "LDA": 20.6, "HSE06": 20.8}, "static_permittivity's_principal_values": {"r²SCAN+rVV10": [16.7, 22.2, 24.3], "r²SCAN": [17.1, 22.4, 24.8], "PBEsol": [17.4, 22.7, 25.2], "LDA": [16.4, 21.5, 23.8], "HSE06": [16.9, 21.4, 24.2]}, "mean_optical_permittivity": {"r²SCAN+rVV10": 5.0, "r²SCAN": 4.96, "PBEsol": 5.42, "LDA": 5.43, "HSE06": 4.59}, "Hill_bulk_and_shear_moduli_GPa": {"r²SCAN+rVV10": [166, 90]}, "gap_eV": {"r²SCAN+rVV10": 3.41, "r²SCAN": 3.4, "PBEsol": 3.0, "LDA": 3.02, "HSE06": 4.75}, "lattice_constants_A": {"r²SCAN+rVV10": [5.283, 5.109, 5.21], "r²SCAN": [5.324, 5.135, 5.202], "PBEsol": [5.286, 5.108, 5.19], "LDA": [5.228, 5.065, 5.162], "HSE06": [5.317, 5.131, 5.174]}, "what_explains_them_in_r²SCAN+rVV10": {"angles_deg": [90.0, 90.0, 99.2], "volume_per_cation_site_A3": 34.71, "density_g_per_cm3": 5.766, "by_element": {"Ti": {"coordination": 5.7, "bond_A": 2.009, "bader_charge_e": 2.35, "mean_born_charge_e": 5.18, "shift_against_O_pm_per_MV_per_cm": 0.91}, "Zr": {"coordination": 6.7, "bond_A": 2.14, "bader_charge_e": 2.68, "mean_born_charge_e": 5.32, "shift_against_O_pm_per_MV_per_cm": 0.58}, "O": {"coordination": 3.4, "bond_A": 2.132, "bader_charge_e": -1.33, "mean_born_charge_e": -2.66}}, "effective_polar_frequency_per_cm": 342, "ions'_part_of_the_permittivity_33": {"linear": 17.1, "between fields of ±1 MV/cm": 17.1}}}}, "changes": {"from": "ZrO2, stress-free", "the polar phase's mean static permittivity": {"r²SCAN+rVV10": 2.7, "r²SCAN": 2.6, "PBEsol": 2.6, "LDA": 2.0, "HSE06": 2.2, "methods_agree_on_the_sign": "yes"}, "the polar phase's e33, in C/m²": {"r²SCAN+rVV10": -0.46, "r²SCAN": -0.48, "PBEsol": -0.37, "LDA": -0.14, "HSE06": -0.28, "methods_agree_on_the_sign": "yes"}, "the polar phase's d33 with its plane clamped, in pm/V": {"r²SCAN+rVV10": -1.52, "r²SCAN": -1.61, "PBEsol": -1.26, "LDA": -0.46, "HSE06": -0.91, "methods_agree_on_the_sign": "yes"}, "the tetragonal phase's mean static permittivity": {"r²SCAN+rVV10": 2.2, "r²SCAN": -1.9, "PBEsol": 3.7, "LDA": 2.6, "HSE06": 0.1, "methods_agree_on_the_sign": "no"}, "the monoclinic phase's mean static permittivity": {"r²SCAN+rVV10": 1.3, "r²SCAN": 1.3, "PBEsol": 1.2, "LDA": 1.1, "HSE06": 1.6, "methods_agree_on_the_sign": "yes"}}, "r²SCAN+rVV10_structure_of_the_polar_phase": {"cell_A": [[10.528, 0.0, 0.0], [0.0, 10.081, 0.0], [0.0, 0.0, 10.136]], "fractional_positions": {"Ti": "0.9792 0.9972 0.9979; 0.7708 0.4980 0.7455", "Zr": "0.9842 0.9911 0.5000; 0.0140 0.7613 0.7537; 0.0158 0.7600 0.2482; 0.9821 0.4906 0.9966; 0.9858 0.4924 0.5012; 0.0122 0.2575 0.7489; 0.0149 0.2569 0.2503; 0.7654 0.9899 0.7516; 0.7669 0.9932 0.2465; 0.7374 0.7566 0.9994; 0.7352 0.7582 0.4997; 0.7666 0.4905 0.2515; 0.7337 0.2597 0.9976; 0.7362 0.2617 0.5049; 0.4863 0.9897 0.9993; 0.4857 0.9919 0.5004; 0.5135 0.7549 0.7477; 0.5162 0.7570 0.2504; 0.4847 0.4896 0.0013; 0.4854 0.4915 0.5015; 0.5160 0.2601 0.7516; 0.5171 0.2577 0.2523; 0.2643 0.9916 0.7523; 0.2657 0.9895 0.2502; 0.2329 0.7595 0.0022; 0.2338 0.7583 0.5012; 0.2634 0.4918 0.7508; 0.2648 0.4898 0.2490; 0.2346 0.2542 0.9979; 0.2354 0.2578 0.5003", "O": "0.8644 0.8544 0.8729; 0.8839 0.8555 0.6231; 0.8651 0.8558 0.3714; 0.8916 0.8622 0.1178; 0.9294 0.5887 0.8160; 0.8141 0.5883 0.5772; 0.9325 0.5914 0.3234; 0.8181 0.5913 0.0738; 0.8570 0.3631 0.8677; 0.8852 0.3584 0.6240; 0.8674 0.3545 0.3737; 0.8850 0.3526 0.1207; 0.9346 0.0892 0.8294; 0.8193 0.0930 0.5759; 0.9338 0.0898 0.3210; 0.8199 0.0872 0.0637; 0.6152 0.8851 0.8731; 0.6351 0.8945 0.6241; 0.6165 0.8939 0.3736; 0.6380 0.8907 0.1231; 0.6867 0.6442 0.8138; 0.5644 0.6632 0.5653; 0.6838 0.6581 0.3205; 0.5677 0.6586 0.0676; 0.6110 0.3886 0.8789; 0.6401 0.3999 0.6329; 0.6175 0.3938 0.3787; 0.6349 0.3932 0.1272; 0.6820 0.1556 0.8214; 0.5675 0.1632 0.5693; 0.6862 0.1599 0.3211; 0.5693 0.1561 0.0731; 0.3635 0.8550 0.8748; 0.3842 0.8559 0.6256; 0.3665 0.8545 0.3754; 0.3871 0.8555 0.1247; 0.4327 0.5889 0.8193; 0.3163 0.5903 0.5709; 0.4339 0.5878 0.3186; 0.3151 0.5889 0.0699; 0.3620 0.3559 0.8751; 0.3851 0.3564 0.6254; 0.3664 0.3555 0.3754; 0.3849 0.3530 0.1249; 0.4340 0.0897 0.8209; 0.3167 0.0892 0.5695; 0.4344 0.0894 0.3204; 0.3171 0.0878 0.0684; 0.1089 0.8995 0.8824; 0.1332 0.8941 0.6281; 0.1161 0.8936 0.3768; 0.1375 0.8894 0.1283; 0.1806 0.6612 0.8208; 0.0657 0.6605 0.5716; 0.1832 0.6584 0.3206; 0.0660 0.6553 0.0705; 0.1115 0.3919 0.8732; 0.1347 0.3935 0.6241; 0.1156 0.3932 0.3739; 0.1337 0.3857 0.1226; 0.1842 0.1622 0.8152; 0.0661 0.1597 0.5693; 0.1836 0.1594 0.3175; 0.0632 0.1433 0.0651"}}, "notes_on_the_results": {"doubts": ["In r²SCAN+rVV10 the tetragonal cell would deform if it were wholly free, so its permittivity is only that of a held cell. The other methods weren't tested for that."]}, "run_times": ["one phase's search with PET-MAD, and its r²SCAN+rVV10 relaxations in our DFT code, 3 runs (96 atoms): 182 to 256 s each on 4 vCPUs (AMD EPYC).", "one phase's search with PET-MAD, and its r²SCAN+rVV10 relaxations in our DFT code, 3 runs (96 atoms): 153 to 259 s each on 8 vCPUs (AMD EPYC).", "r²SCAN+rVV10 relaxations and responses to fields and strains, for 3 phases, in our DFT code (96 atoms): 3,593 s on 8 vCPUs (AMD EPYC).", "the phases relaxed again in r²SCAN, in our DFT code, with steps from PET-MAD (96 atoms): 299 s on 4 vCPUs (AMD EPYC).", "r²SCAN relaxations and responses to fields and strains, for 3 phases, in our DFT code (96 atoms): 1,796 s on 8 vCPUs (AMD EPYC).", "the phases relaxed again in PBEsol, in our DFT code, with steps from PET-MAD (96 atoms): 168 s on 4 vCPUs (AMD EPYC).", "PBEsol relaxations and responses to fields and strains, for 3 phases, in our DFT code (96 atoms): 1,227 s on 8 vCPUs (AMD EPYC).", "the phases relaxed again in LDA, in our DFT code, with steps from PET-MAD (96 atoms): 170 s on 4 vCPUs (AMD EPYC).", "LDA relaxations and responses to fields and strains, for 3 phases, in our DFT code (96 atoms): 1,146 s on 8 vCPUs (AMD EPYC).", "HSE06 relaxations and responses to fields and strains, for 3 phases, in our DFT code (96 atoms): 350 s on one H200."]}